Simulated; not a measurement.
{"formula": "Fe3SnGe2", "space_group": "P6/mmm", "property": "orbital make-up of the electronic states", "method": {"name": "r²SCAN, with Löwdin's projections of the states", "program": "our DFT code", "known_error": "In our tests on 61 crystals, our DFT code and VASP agreed within 0.05 eV on a centre and 1 point on a share nine times in ten, but another choice of orbitals often changes a share by 10 to 60% of itself, and typically moves a centre by 0.1 eV, or by 0.3 for an early metal's d and 0.7 for a metal's p."}, "notes": ["Our DFT code projects the states on free atoms' orbitals, made orthogonal by Löwdin's method, and our own script averages over energy, so counts and shares are approximate.", "A shell's centre is the mean energy of the middle 80% of its filled states, over all its element's atoms, and its marks are the means around their 10% and 90% points. Its count includes its share of the bonds, so a formally empty shell has one too.", "Energies are from the Fermi level, and states are counted down to −12 eV, or −17 for Sn 5s, Sn 5p, Ge 4s and Ge 4p. A shell may have gaps between its marks, so its centre is a mean and needn't be a level. Weight in a distant band can pull a mark far out, and the centre too.", "Densities of states are of both spins, and are converged to about 5%, except beside narrow peaks and in dips. Those at the Fermi level are averaged over about 0.1 eV, so beside a steep edge they take in its tail.", "The rest of the states lies in shells that aren't named, such as most elements' outer s, or in no orbital, as between the atoms. Most metals' empty p shells aren't projected on, so their neighbours' counts and shares take in part of that weight.", "These states are calculated without spin–orbit coupling, which would split Sn 5p.", "The remaining notes are on the crystal's structure and ground state.", "r²SCAN puts the magnetic metals Cr, Fe and Co too low in energy beside many of their compounds, so one that has been made can seem unstable, most of all where that element is among its competing phases. r²SCAN puts grey tin, the reference for Sn, about 0.1 eV per atom too far below white tin, the metal (against the real difference in Mehl et al., arXiv:2010.07168). So a metal's formation energy can be about 0.1 eV too high for each Sn atom, as our fit to measured intermetallics also finds, with a wide scatter. That changes its energy above the hull only where elemental Sn is a competing phase.", "r²SCAN can give a metal moments that are too large, or that the real one lacks, and can choose the wrong order."], "values": {"filled_shells": {"Fe 3d": {"electrons_per_atom": 6.8, "centre_eV": -2.9, "lower_mark_eV": -4.9, "upper_mark_eV": -1.0}, "Sn 5s": {"electrons_per_atom": 1.5, "centre_eV": -8.14, "lower_mark_eV": -9.9, "upper_mark_eV": -4.0}, "Sn 5p": {"electrons_per_atom": 2.7, "centre_eV": -3.62, "lower_mark_eV": -7.3, "upper_mark_eV": -1.0}, "Ge 4s": {"electrons_per_atom": 1.5, "centre_eV": -9.31, "lower_mark_eV": -11.5, "upper_mark_eV": -4.9}, "Ge 4p": {"electrons_per_atom": 2.9, "centre_eV": -3.98, "lower_mark_eV": -7.8, "upper_mark_eV": -1.3}}, "states_at_the_fermi_level_per_eV_per_atom": 0.37, "mean_states_per_eV_per_atom_in_ranges_from_the_fermi_level": {"−1.5 to 0 eV": 0.59, "−0.3 to 0 eV": 0.53, "0 to 0.3 eV": 0.37, "0 to 1.5 eV": 0.83}, "shares_at_the_fermi_level_percent": {"Fe 3d": 65, "Sn 5p": 17, "Ge 4p": 8, "Ge 4s": 4, "Sn 5s": 1, "the rest": 5}, "states_at_the_fermi_level_per_eV_per_atom_of_its_element": {"Fe 3d": 0.48, "Sn 5s": 0.018, "Sn 5p": 0.38, "Ge 4s": 0.042, "Ge 4p": 0.093}}, "structure": {"cell": {"a": 5.203, "c": 4.011}, "sites": [["Fe", "3f", 0.5, 0, 0], ["Sn", "1a", 0, 0, 0], ["Ge", "2d", "1/3", "2/3", 0.5]], "relaxed_in": "r²SCAN", "starting_structure": "a calculated one from the Open Quantum Materials Database"}, "ground_state": {"method": "r²SCAN", "program": "our DFT code", "energy_above_hull_meV_per_atom": 95, "magnetic_order": "antiferromagnetic"}, "notes_on_the_results": {"notes": ["Within 1.5 eV of the Fermi level the density of states, per eV and atom and averaged over about 0.1 eV, is highest (1.49) at +1.05 eV. It stays above half of that from +0.58 to +1.33 eV. Within 1.5 eV of the Fermi level it is lowest (0.32) at +0.10 eV."]}, "run_times": {"this_property": ["Our DFT code, r²SCAN single point with density of states (12 atoms, 320 k-points, 1,800-point k-mesh for the density of states, spin-polarised): 22 s on 16 vCPUs (AMD EPYC)."]}}